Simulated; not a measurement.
{"series": "CH3C(O)CC(CH2)O* + O* → CH3C(O)CC(CH)O* + OH*, on the clean faces of conductors", "what_changes": "the face", "about": "These values are gathered from the members' own records, and the series may have further members that aren't given here. A pair of members is compared in the methods that have both. The methods disagree on it if two put it in opposite orders, each by more than any stated margin, and it's otherwise too close to tell if one is within that margin. Signs are counted likewise. A percentage is null where the mean size is within the margin. Agreement between methods doesn't show that they're right.", "quantities": [{"quantity": "the reaction's energy, in eV", "methods_and_checks": ["Plane-wave PAW DFT. rev-vdW-DF2 made the structures and vibrations, from starts that learned potentials proposed, and r²SCAN+rVV10, optB88-vdW and RPBE are single points on those structures. optB88-vdW is close kin to rev-vdW-DF2, so their agreement shows little, and RPBE has no dispersion, so it binds large fragments too weakly. A star marks what is adsorbed. Each fragment is alone in its cell on a clean face, where a film that grows is crowded and rough. Energies are electronic, with no zero-point energy unless they say so. Against 9 binding energies of H, O and small molecules on Ru, Rh and Ir, derived from measurements, the mean absolute error was 0.33 eV (29% of the mean size) in rev-vdW-DF2, 0.49 (43%) in r²SCAN+rVV10, 0.33 (29%) in optB88-vdW and 0.29 (25%) in RPBE. In rev-vdW-DF2, all of them were too strong. RPBE's error is mostly that of NH₃ and two alkanes, which it binds too weakly or not at all. In rev-vdW-DF2, 7 differences between them of over 0.2 eV (0.61 on average) were 25% off, and 100% had the right sign. So rev-vdW-DF2 missed our pass mark (0.2 eV and 25%, with differences under 50% off and 85% right in sign). Trends between faces are barely tested. No measured case had a halogen, a precursor or a large ligand, or was on Mo or a compound."], "members": [{"member": "Ir(211)", "rev-vdW-DF2": -0.02, "r²SCAN+rVV10": -0.16, "optB88-vdW": 0.1, "RPBE": 0.15}, {"member": "Mo(110)", "rev-vdW-DF2": 0.91, "r²SCAN+rVV10": 0.8, "optB88-vdW": 1.05, "RPBE": 1.1}], "agreement": {"margin": 0.05, "all methods but RPBE": {"on_each_member's_sign": {"agree": 1, "disagree": 1}, "on_each_pair's_order": {"agree": 1, "disagree": 0}}, "all methods": {"on_each_member's_sign": {"agree": 1, "disagree": 1}, "on_each_pair's_order": {"agree": 1, "disagree": 0}}, "r²SCAN+rVV10 against rev-vdW-DF2": {"on_each_member's_sign": {"agree": 1, "disagree": 0, "too_close_to_tell": 1}, "on_each_pair's_order": {"agree": 1, "disagree": 0}, "mean_difference": -0.125, "mean_absolute_difference_as_percent_of_the_mean_size": 26.9, "mean_absolute_difference_in_changes_between_members_as_percent_of_their_mean_size": 3.2}, "optB88-vdW against rev-vdW-DF2": {"on_each_member's_sign": {"agree": 1, "disagree": 0, "too_close_to_tell": 1}, "on_each_pair's_order": {"agree": 1, "disagree": 0}, "mean_difference": 0.13, "mean_absolute_difference_as_percent_of_the_mean_size": 28.0, "mean_absolute_difference_in_changes_between_members_as_percent_of_their_mean_size": 2.2}, "RPBE against rev-vdW-DF2": {"on_each_member's_sign": {"agree": 1, "disagree": 0, "too_close_to_tell": 1}, "on_each_pair's_order": {"agree": 1, "disagree": 0}, "mean_difference": 0.18, "mean_absolute_difference_as_percent_of_the_mean_size": 38.7, "mean_absolute_difference_in_changes_between_members_as_percent_of_their_mean_size": 2.2}}}, {"quantity": "the barrier, as the rise from the reactants to the highest of them, the top and the products, in eV", "methods_and_checks": ["Plane-wave PAW DFT. rev-vdW-DF2 made the structures and vibrations, from starts that learned potentials proposed, and r²SCAN+rVV10, optB88-vdW and RPBE are single points on those structures. optB88-vdW is close kin to rev-vdW-DF2, so their agreement shows little, and RPBE has no dispersion, so it binds large fragments too weakly. A star marks what is adsorbed. Each fragment is alone in its cell on a clean face, where a film that grows is crowded and rough. Energies are electronic, with no zero-point energy unless they say so. Against 15 barriers of small molecules on Ru, Rh, Ir and NiAl, derived from measurements (three are those of functionals that match molecular beams, one of them RPBE), the mean absolute error was 0.41 eV (46% of the mean size) in rev-vdW-DF2, 0.50 (55%) in r²SCAN+rVV10, 0.35 (39%) in optB88-vdW and 0.16 (18%) in RPBE. On average rev-vdW-DF2 put the 7 from the gas 0.56 eV (77%) too low, the 5 splittings on the surface 0.29 eV (31%) too low and the 3 recombinations 0.28 eV (22%) too high. In rev-vdW-DF2, 29 differences between them of over 0.2 eV (0.87 on average) were 58% off, and 86% had the right sign. So rev-vdW-DF2 missed our pass mark (0.2 eV and 25%, with differences under 50% off and 85% right in sign). RPBE met it. Trends between faces are barely tested. No measured case had a halogen, a precursor or a large ligand, or was on Mo or a silicide."], "members": [{"member": "Ir(211)", "rev-vdW-DF2": 1.53, "r²SCAN+rVV10": 1.65, "optB88-vdW": 1.6, "RPBE": 1.68}, {"member": "Mo(110)", "rev-vdW-DF2": 1.61, "r²SCAN+rVV10": 1.56, "optB88-vdW": 1.78, "RPBE": 1.82}], "agreement": {"margin": 0.05, "all methods but RPBE": {"on_each_member's_sign": {"agree": 2, "disagree": 0}, "on_each_pair's_order": {"agree": 0, "disagree": 1}}, "all methods": {"on_each_member's_sign": {"agree": 2, "disagree": 0}, "on_each_pair's_order": {"agree": 0, "disagree": 1}}, "r²SCAN+rVV10 against rev-vdW-DF2": {"on_each_member's_sign": {"agree": 2, "disagree": 0}, "on_each_pair's_order": {"agree": 0, "disagree": 1}, "mean_difference": 0.035, "mean_absolute_difference_as_percent_of_the_mean_size": 5.4, "mean_absolute_difference_in_changes_between_members_as_percent_of_their_mean_size": 212.5}, "optB88-vdW against rev-vdW-DF2": {"on_each_member's_sign": {"agree": 2, "disagree": 0}, "on_each_pair's_order": {"agree": 1, "disagree": 0}, "mean_difference": 0.12, "mean_absolute_difference_as_percent_of_the_mean_size": 7.6, "mean_absolute_difference_in_changes_between_members_as_percent_of_their_mean_size": 125.0}, "RPBE against rev-vdW-DF2": {"on_each_member's_sign": {"agree": 2, "disagree": 0}, "on_each_pair's_order": {"agree": 1, "disagree": 0}, "mean_difference": 0.18, "mean_absolute_difference_as_percent_of_the_mean_size": 11.5, "mean_absolute_difference_in_changes_between_members_as_percent_of_their_mean_size": 75.0}}}]}